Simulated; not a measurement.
{"material": "amorphous Sb₂₂Ge₂₁As₁₉Se₃₈", "nominal_atomic_percent": {"As": 19.0, "Ge": 21.0, "Sb": 22.0, "Se": 38.0}, "how_its_cells_were_made": "A learned potential (a NEP) cooled 6 melts of about 100 atoms (starting temperature 1200 K) at 0.7 K/ps, under 0.3 GPa, and another, PET-MAD, annealed them. VASP, in r²SCAN+rVV10 without spin, then relaxed each glass's atoms and volume at 0 K. The melts were cooled under a load, which was chosen to bring six trial glasses near their measured densities. So fast a quench leaves more disorder than a real glass has, and the composition may really crystallise or unmix.", "cell": "Number 5 of 6. One cell's values scatter about the glass's.", "atoms_in_the_cell": {"As": 19, "Ge": 21, "Sb": 21, "Se": 37}, "structure": {"method": "A learned potential's quench, last relaxed in r²SCAN+rVV10 by our DFT code.", "cubic_cell_side_angstrom": 14.075, "positions_angstrom": {"As": [[12.83, 8.13, 6.49], [11.12, 6.32, 9.47], [0.07, 5.4, 10.68], [7.6, 4.89, 12.2], [10.67, 7.38, 7.31], [2.82, 12.0, 13.25], [2.0, 3.85, 7.54], [4.01, 5.31, 10.59], [11.47, 11.08, 9.01], [5.19, 2.69, 7.43], [7.68, 8.73, 9.22], [7.29, 7.29, 12.68], [12.99, 7.56, 10.51], [12.56, 4.32, 9.09], [6.69, 10.09, 3.28], [2.44, 0.36, 13.59], [5.44, 3.52, 9.75], [7.42, 1.46, 7.95], [2.87, 11.13, 3.43]], "Ge": [[3.29, 11.57, 10.89], [8.88, 7.76, 0.44], [6.96, 3.9, 4.33], [13.83, 5.23, 7.12], [5.85, 0.39, 3.62], [9.75, 9.5, 8.19], [11.95, 13.46, 12.54], [2.09, 0.19, 8.14], [10.32, 13.38, 0.55], [12.08, 7.28, 2.0], [6.73, 10.86, 9.94], [12.82, 1.79, 7.08], [1.02, 10.88, 9.85], [8.65, 1.2, 5.84], [0.36, 12.53, 12.92], [9.05, 5.83, 1.88], [13.15, 0.9, 1.27], [0.04, 8.76, 8.63], [2.03, 5.67, 9.18], [4.14, 13.54, 9.67], [1.33, 6.61, 2.32]], "Sb": [[0.99, 2.96, 4.61], [4.13, 5.84, 13.79], [9.19, 2.04, 11.34], [9.71, 13.16, 8.79], [4.12, 9.26, 2.0], [11.56, 9.95, 4.8], [7.42, 5.26, 9.54], [7.62, 8.61, 5.19], [6.6, 12.74, 13.2], [1.45, 8.78, 0.81], [2.66, 3.84, 12.38], [4.55, 1.96, 13.44], [1.13, 10.17, 5.28], [4.68, 11.63, 5.41], [5.9, 0.74, 11.29], [8.02, 10.24, 1.04], [4.24, 7.17, 4.09], [11.27, 10.74, 11.67], [9.27, 3.24, 8.72], [2.47, 13.79, 2.18], [10.24, 4.52, 12.47]], "Se": [[9.87, 3.82, 0.93], [6.94, 5.87, 2.99], [9.21, 3.3, 4.79], [12.79, 1.67, 13.15], [5.87, 12.39, 8.35], [5.15, 8.75, 6.16], [7.94, 13.61, 4.31], [0.8, 2.36, 1.97], [0.26, 13.13, 9.55], [13.45, 5.36, 1.79], [5.88, 2.58, 2.71], [8.39, 12.09, 11.28], [8.2, 0.36, 0.31], [10.76, 0.12, 6.38], [14.0, 12.67, 1.34], [13.15, 9.23, 2.8], [0.46, 0.67, 5.58], [3.19, 5.13, 2.05], [11.27, 0.6, 10.39], [2.27, 7.85, 8.31], [2.61, 11.41, 7.03], [5.13, 13.07, 1.82], [11.19, 7.72, 13.87], [11.12, 0.67, 2.4], [5.81, 4.69, 6.25], [2.4, 7.55, 12.83], [1.39, 2.32, 9.31], [12.67, 3.75, 5.35], [1.71, 6.84, 4.71], [13.87, 10.26, 12.02], [5.03, 9.95, 11.32], [10.36, 11.2, 1.55], [10.46, 6.7, 3.62], [4.17, 0.3, 5.24], [8.88, 8.35, 11.25], [13.22, 11.9, 5.05], [8.7, 10.75, 6.45]]}}, "density": {"method": "The volume that VASP's r²SCAN+rVV10 gave after the learned potential's quench.", "known_error": "It was about 4% under the measured density in 32 chalcogenide glasses and films.", "g_per_cm3": 5.02}, "thermal_conductivity": {"method": "Calculated by the harmonic theory of Allen and Feldman, in r²SCAN+rVV10 without spin, by our plane-wave PAW DFT code. That relaxed the cell's atoms again at its volume, to 0.003 eV/Å, and found its force constants by perturbation theory, at 300 eV and Γ. They were interpolated to 4×4×4 wavevectors. The long-ranged forces of the Born charges are left out in this cell, where the filled and empty levels at that k-point, which may be a defect's, lie within 0.5 eV, and the levels there are smeared by 0.05 eV. A mode's diffusivity sums its couplings to the others by the heat flux, and we gave that sum's delta function a Gaussian's standard deviation of 0.4 meV, which is four spacings of the lower half of the modes. The modes have Bose–Einstein statistics, and the structure is frozen at every temperature. Anharmonicity, the long free paths of sound waves, any electrons' heat and a film's interfaces are left out.", "known_error": "It usually reads low, and it failed its check on changes. For about 35 chalcogenide glasses and films at room temperature, it gave a median of about 0.75 of the measured value, and 0.6 to 1.15 for eight in ten. Most bulk selenides read about 0.7, as did Ge₂Sb₂Te₅, the best-measured film, while one laboratory's films and two Te-rich glasses mostly read high. It followed the changes among bulk Ge–Ga–Se glasses, but among like tellurides it did worse than assuming none. Other temperatures are unchecked, and many such glasses soften or crystallise below 600 K.", "at_300_k_w_per_m_k": 0.161, "along_x_y_and_z_at_300_k_w_per_m_k": [0.171, 0.162, 0.15], "by_temperature_w_per_m_k": {"100 K": 0.146, "150 K": 0.155, "200 K": 0.158, "250 K": 0.16, "300 K": 0.161, "400 K": 0.162, "500 K": 0.163, "600 K": 0.163}}, "run_times": ["r²SCAN+rVV10 relaxation, perturbation theory and Allen–Feldman sums in our DFT code (98 atoms): 813 s on 16 vCPUs (AMD EPYC)."]}